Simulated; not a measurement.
{"material": "amorphous MgSnO₃ on Ge", "family": "amorphous insulators on silicon, germanium and other cubic channels", "design": {"channel": "Ge", "host": "Sn", "guest": "Mg", "share": 0.5, "nitrogen": 0}, "what": "one periodic stack of amorphous MgSnO₃ and Ge(001), with two interfaces", "formula": "Mg29Sn29Ge88O103", "method": "A stack is periodic, with two abrupt interfaces on Ge(001), and has no native oxide, interlayer, hydrogen or fixed charge. The insulator has just enough extra anions to take the electrons of the faces' cut bonds. The insulator was melted and quenched between the faces by the learned potential PET-MAD, with every mass set to 25 u, under restraints that keep the channel whole, its back bonds free of anions, the anions apart and the film unpolarised. Then r²SCAN relaxed it for up to about eight steps at one k-point, with the channel's inner planes held, and lined up the two sides by the potentials at their atoms. The insulator's edges are medians over 6 cells of the glass alone, which PET-MAD quenched and r²SCAN relaxed. They are from PBE0 with 1/ε∞ of exact exchange, in one snapshot of PET-MAD's zero-point and 300 K vibrations. The channel's edges are HSE06's at r²SCAN's lattice, with the valence edge raised as spin–orbit coupling raises r²SCAN's. The code is our DFT code, but for the channel's lattice and spin–orbit shift and the glass's ε∞, which are VASP's.", "check_against_measurements": {"summary": "This method failed its check, against internal photoemission from one group on 12 channels and photoemission from seven groups on silicon. Between channels, a change in the insulator's conduction edge over the channel's valence edge was 0.68 eV off (root mean square), where 0.5 was allowed and predicting no change gives 0.70. A change of insulator was 0.69 eV off for electrons, against 0.64, and 0.87 for holes, against 0.92. Without silica, both were about twice as far off as predicting no change. Against internal photoemission, the conduction edges of insulators other than silica lay 0.5 eV too low on silicon, on average, and 0.5 eV too high on germanium. Barriers for holes were 0.7 eV too high on average, and Al₂O₃'s and HfO₂'s on silicon 0.9 to 2.3 eV too high. Nine of the alloy channels weren't compared, SiGe among them. The channel's gap, which the barrier for electrons subtracts, is unchecked, as are the density, the permittivity and the bonds.", "properties": {}}, "caveats": ["The potential feels no long-range field, and it sets where the ions near the interface end up, and so the interface's dipole. Melting eight pairs again in r²SCAN moved their mean barriers by up to 0.7 eV, and the standard errors leave that out.", "A stack has a gap if r²SCAN gives it over 0.3 eV at its one k-point. The others are averaged in, and the mean is unsound if they are the majority.", "By our own rule, a cell is partly crystallised if its cations' strongest Bragg peak is over half a perfect crystal's. Glassy ones have 0.15 to 0.4 of it, and some lie between.", "The hybrid's gaps of these glasses can miss those of real films by about 2 eV either way. Silica's is 9.9 eV against a measured 8.9 (Afanas'ev and Stesmans, 2000)."], "this_stack": {"electron_barrier_ev": null, "hole_barrier_ev": null, "r2scan_gap_at_one_k_point_ev": 0.084}, "mean_of_all_stacks": {"electron_barrier_ev": null, "hole_barrier_ev": null, "percent_with_a_gap": 30.0}, "partly_crystallised": false, "strongest_bragg_peak_of_the_cations": 0.211, "mean_atom_of_the_channel_faces": {"bonds_to_insulator_anions": 2.125, "bonds_to_insulator_cations": 0.062, "bonds_along_the_face": 0.0, "share_with_under_four_bonds": 0.0}, "largest_force_left_ev_angstrom": 0.464, "quench_ps": 14.4, "structure_from_learned_potential": {"lattice_angstrom": [[11.361, 0.0, 0.0], [0.0, 11.361, 0.0], [0.0, 0.0, 32.64]], "sites_fractional": [["Ge", 0.0248, 0.0242, 0.4503], ["Ge", 0.233, 0.2372, 0.4356], ["Ge", 0.9912, 0.4949, 0.4359], ["Ge", 0.2887, 0.7761, 0.4338], ["Ge", 0.4961, 0.9968, 0.4283], ["Ge", 0.7831, 0.2845, 0.4446], ["Ge", 0.5466, 0.5362, 0.4487], ["Ge", 0.7242, 0.7615, 0.4295], ["Ge", 0.1237, 0.3768, 0.3918], ["Ge", 0.3676, 0.1286, 0.3902], ["Ge", 0.1243, 0.8813, 0.398], ["Ge", 0.3917, 0.6171, 0.3945], ["Ge", 0.6316, 0.3815, 0.3984], ["Ge", 0.88, 0.1272, 0.4003], ["Ge", 0.6179, 0.8819, 0.3825], ["Ge", 0.8677, 0.6284, 0.3942], ["Ge", 0.9978, 0.2489, 0.3504], ["Ge", 0.2463, 0.9987, 0.3489], ["Ge", 0.9999, 0.753, 0.352], ["Ge", 0.2531, 0.5029, 0.3503], ["Ge", 0.5022, 0.2561, 0.3516], ["Ge", 0.7579, 0.009, 0.3497], ["Ge", 0.4957, 0.7458, 0.3461], ["Ge", 0.7491, 0.5009, 0.3496], ["Ge", 0.125, 0.125, 0.3046], ["Ge", 0.375, 0.375, 0.3046], ["Ge", 0.125, 0.625, 0.3046], ["Ge", 0.375, 0.875, 0.3046], ["Ge", 0.625, 0.125, 0.3046], ["Ge", 0.875, 0.375, 0.3046], ["Ge", 0.625, 0.625, 0.3046], ["Ge", 0.875, 0.875, 0.3046], ["Ge", 0.0, 0.0, 0.261], ["Ge", 0.25, 0.25, 0.261], ["Ge", 0.0, 0.5, 0.261], ["Ge", 0.25, 0.75, 0.261], ["Ge", 0.5, 0.0, 0.261], ["Ge", 0.75, 0.25, 0.261], ["Ge", 0.5, 0.5, 0.261], ["Ge", 0.75, 0.75, 0.261], ["Ge", 0.125, 0.375, 0.2175], ["Ge", 0.375, 0.125, 0.2175], ["Ge", 0.125, 0.875, 0.2175], ["Ge", 0.375, 0.625, 0.2175], ["Ge", 0.625, 0.375, 0.2175], ["Ge", 0.875, 0.125, 0.2175], ["Ge", 0.625, 0.875, 0.2175], ["Ge", 0.875, 0.625, 0.2175], ["Ge", 0.0, 0.25, 0.174], ["Ge", 0.25, 0.0, 0.174], ["Ge", 0.0, 0.75, 0.174], ["Ge", 0.25, 0.5, 0.174], ["Ge", 0.5, 0.25, 0.174], ["Ge", 0.75, 0.0, 0.174], ["Ge", 0.5, 0.75, 0.174], ["Ge", 0.75, 0.5, 0.174], ["Ge", 0.125, 0.125, 0.1305], ["Ge", 0.375, 0.375, 0.1305], ["Ge", 0.125, 0.625, 0.1305], ["Ge", 0.375, 0.875, 0.1305], ["Ge", 0.625, 0.125, 0.1305], ["Ge", 0.875, 0.375, 0.1305], ["Ge", 0.625, 0.625, 0.1305], ["Ge", 0.875, 0.875, 0.1305], ["Ge", 0.0039, 0.9987, 0.0882], ["Ge", 0.2526, 0.2529, 0.0846], ["Ge", 0.001, 0.4975, 0.0865], ["Ge", 0.2505, 0.7536, 0.0882], ["Ge", 0.5058, 0.9938, 0.0863], ["Ge", 0.7497, 0.2554, 0.0844], ["Ge", 0.5024, 0.4987, 0.0845], ["Ge", 0.7486, 0.7452, 0.086], ["Ge", 0.1301, 0.3854, 0.0405], ["Ge", 0.3864, 0.1239, 0.0444], ["Ge", 0.1433, 0.8916, 0.0456], ["Ge", 0.3762, 0.6345, 0.0455], ["Ge", 0.6308, 0.3834, 0.0367], ["Ge", 0.8817, 0.1228, 0.0455], ["Ge", 0.6273, 0.8666, 0.0402], ["Ge", 0.8728, 0.6178, 0.0442], ["Ge", 0.0286, 0.2262, 0.004], ["Ge", 0.2702, 0.0115, 0.9955], ["Ge", 0.0124, 0.7526, 0.0142], ["Ge", 0.267, 0.5121, 0.9982], ["Ge", 0.5361, 0.2146, 0.001], ["Ge", 0.7586, 0.998, 0.0012], ["Ge", 0.4671, 0.7733, 0.9974], ["Ge", 0.7695, 0.4988, 0.9892], ["Mg", 0.3732, 0.3752, 0.5179], ["O", 0.9062, 0.6386, 0.6201], ["Sn", 0.0745, 0.9403, 0.7845], ["Sn", 0.0475, 0.9211, 0.6802], ["O", 0.4917, 0.2235, 0.9479], ["Mg", 0.6748, 0.2771, 0.8607], ["O", 0.0297, 0.4757, 0.7113], ["O", 0.4924, 0.5235, 0.6669], ["Sn", 0.6639, 0.3898, 0.5309], ["Mg", 0.891, 0.4529, 0.6139], ["O", 0.7432, 0.5836, 0.9447], ["Mg", 0.0035, 0.627, 0.7412], ["Mg", 0.5125, 0.8589, 0.8684], ["O", 0.7251, 0.7554, 0.536], ["Mg", 0.67, 0.082, 0.9219], ["O", 0.7762, 0.4277, 0.871], ["O", 0.6621, 0.0744, 0.7481], ["O", 0.3153, 0.72, 0.7898], ["O", 0.3998, 0.4768, 0.7875], ["O", 0.3195, 0.3216, 0.4659], ["Sn", 0.4746, 0.6352, 0.7969], ["O", 0.6042, 0.2877, 0.7177], ["O", 0.6734, 0.5218, 0.4909], ["O", 0.6221, 0.3627, 0.8077], ["Sn", 0.1675, 0.6239, 0.517], ["O", 0.4608, 0.8163, 0.6446], ["Mg", 0.5001, 0.9035, 0.5866], ["O", 0.28, 0.4524, 0.713], ["Sn", 0.716, 0.2588, 0.6675], ["Mg", 0.7688, 0.7571, 0.5929], ["O", 0.2484, 0.3085, 0.9131], ["O", 0.7738, 0.4282, 0.6594], ["O", 0.4687, 0.7829, 0.544], ["O", 0.0453, 0.37, 0.6144], ["Sn", 0.7184, 0.2422, 0.7649], ["O", 0.7376, 0.8436, 0.6996], ["O", 0.5247, 0.2922, 0.5318], ["O", 0.4715, 0.6836, 0.8554], ["O", 0.6444, 0.1062, 0.9849], ["O", 0.8983, 0.3859, 0.458], ["Sn", 0.3574, 0.6531, 0.9042], ["Mg", 0.6944, 0.7493, 0.7529], ["Sn", 0.9031, 0.3264, 0.9118], ["Mg", 0.3634, 0.8865, 0.513], ["O", 0.0218, 0.2645, 0.8677], ["O", 0.1466, 0.8576, 0.6319], ["O", 0.7808, 0.9743, 0.9473], ["O", 0.2563, 0.5561, 0.9443], ["Sn", 0.3805, 0.8605, 0.7529], ["Sn", 0.1622, 0.6943, 0.8194], ["O", 0.6698, 0.77, 0.8845], ["Mg", 0.0655, 0.9424, 0.5569], ["Mg", 0.6077, 0.633, 0.9139], ["Sn", 0.1458, 0.428, 0.669], ["O", 0.0476, 0.5795, 0.4767], ["Mg", 0.599, 0.9126, 0.6687], ["O", 0.836, 0.2132, 0.7153], ["O", 0.6493, 0.6159, 0.7958], ["O", 0.5091, 0.7261, 0.7431], ["O", 0.5606, 0.5337, 0.5686], ["Sn", 0.7819, 0.0307, 0.6066], ["O", 0.8425, 0.3755, 0.7758], ["O", 0.1109, 0.5462, 0.7895], ["O", 0.1293, 0.2708, 0.7625], ["O", 0.2566, 0.7455, 0.4868], ["O", 0.2462, 0.9809, 0.7716], ["O", 0.1355, 0.8597, 0.8419], ["Mg", 0.431, 0.6803, 0.6821], ["Mg", 0.1438, 0.404, 0.8773], ["Mg", 0.1293, 0.2068, 0.8233], ["O", 0.2249, 0.9556, 0.5387], ["Sn", 0.7948, 0.793, 0.8448], ["Sn", 0.297, 0.0923, 0.5662], ["O", 0.1067, 0.096, 0.5909], ["O", 0.0057, 0.2338, 0.9503], ["O", 0.2012, 0.6093, 0.8721], ["O", 0.597, 0.6963, 0.4563], ["O", 0.0792, 0.2508, 0.6829], ["Mg", 0.1545, 0.1691, 0.9316], ["O", 0.8396, 0.2067, 0.6164], ["O", 0.1576, 0.1385, 0.9938], ["O", 0.0214, 0.0772, 0.814], ["O", 0.2718, 0.0888, 0.8595], ["Mg", 0.3606, 0.0491, 0.8113], ["O", 0.4514, 0.9724, 0.7091], ["O", 0.4733, 0.9202, 0.8044], ["Mg", 0.8036, 0.0247, 0.7118], ["O", 0.9254, 0.8576, 0.9868], ["O", 0.8919, 0.9005, 0.5764], ["Sn", 0.7644, 0.4922, 0.8122], ["O", 0.2445, 0.4919, 0.5417], ["O", 0.0946, 0.6581, 0.984], ["Sn", 0.015, 0.1886, 0.6294], ["Mg", 0.2078, 0.3807, 0.5842], ["Sn", 0.4239, 0.3603, 0.6752], ["O", 0.9283, 0.0255, 0.653], ["O", 0.7329, 0.2572, 0.4948], ["O", 0.3744, 0.0234, 0.6172], ["O", 0.5872, 0.0542, 0.4646], ["O", 0.5502, 0.0245, 0.8827], ["O", 0.284, 0.2578, 0.5547], ["Sn", 0.4423, 0.3268, 0.8181], ["Sn", 0.8199, 0.6926, 0.6779], ["O", 0.7396, 0.1563, 0.8196], ["Mg", 0.5022, 0.1348, 0.7287], ["Mg", 0.8627, 0.5802, 0.8974], ["O", 0.451, 0.5435, 0.492], ["Sn", 0.6294, 0.4938, 0.6242], ["O", 0.4518, 0.0283, 0.5418], ["Sn", 0.3228, 0.9204, 0.662], ["O", 0.9572, 0.727, 0.9071], ["Mg", 0.9703, 0.3202, 0.7321], ["O", 0.3693, 0.222, 0.706], ["O", 0.6681, 0.8964, 0.6116], ["O", 0.0031, 0.4777, 0.9069], ["Sn", 0.221, 0.4232, 0.7698], ["Sn", 0.0751, 0.6992, 0.6195], ["O", 0.2886, 0.0479, 0.9391], ["Mg", 0.888, 0.1121, 0.8511], ["O", 0.6884, 0.0795, 0.6611], ["O", 0.3842, 0.406, 0.9887], ["O", 0.1911, 0.0194, 0.6878], ["O", 0.6876, 0.6607, 0.6383], ["O", 0.2548, 0.3439, 0.8265], ["O", 0.7591, 0.4308, 0.5789], ["O", 0.4864, 0.7084, 0.9478], ["O", 0.9744, 0.978, 0.501], ["O", 0.2829, 0.3582, 0.6378], ["O", 0.452, 0.1764, 0.7889], ["O", 0.2948, 0.7871, 0.7043], ["Mg", 0.6348, 0.012, 0.8035], ["O", 0.0677, 0.9936, 0.919], ["O", 0.3606, 0.8788, 0.9864], ["Sn", 0.4031, 0.369, 0.929], ["O", 0.9749, 0.9708, 0.7337], ["O", 0.8045, 0.8604, 0.4602], ["O", 0.1791, 0.5749, 0.6368], ["O", 0.8619, 0.6301, 0.8364], ["O", 0.4876, 0.2808, 0.8746], ["O", 0.7864, 0.196, 0.8985], ["O", 0.7299, 0.8653, 0.7959], ["O", 0.0881, 0.7257, 0.5588], ["O", 0.7256, 0.0474, 0.5459], ["O", 0.0541, 0.7662, 0.7765], ["Mg", 0.0885, 0.6171, 0.9275], ["Mg", 0.5794, 0.1287, 0.5176], ["Sn", 0.5721, 0.6595, 0.5238], ["O", 0.4724, 0.5108, 0.9042], ["Sn", 0.2127, 0.946, 0.8899], ["Sn", 0.8079, 0.911, 0.518], ["O", 0.5667, 0.3214, 0.6362], ["O", 0.8686, 0.9374, 0.8686], ["O", 0.1342, 0.1338, 0.4617], ["O", 0.835, 0.3732, 0.9682], ["Mg", 0.2074, 0.1715, 0.7153], ["O", 0.8274, 0.6384, 0.7349], ["Mg", 0.4175, 0.1215, 0.9008], ["O", 0.3901, 0.8919, 0.4518], ["O", 0.9966, 0.7478, 0.6829], ["O", 0.3395, 0.8294, 0.8937], ["Sn", 0.9252, 0.8892, 0.9262]]}, "structure_after_r2scan": {"lattice_angstrom": [[11.361, 0.0, 0.0], [0.0, 11.361, 0.0], [0.0, 0.0, 32.64]], "sites_fractional": [["Ge", 0.0142, 0.0278, 0.4476], ["Ge", 0.2279, 0.2338, 0.434], ["Ge", 0.9844, 0.4902, 0.4342], ["Ge", 0.2741, 0.7784, 0.4329], ["Ge", 0.4919, 0.9893, 0.4288], ["Ge", 0.7745, 0.2852, 0.4424], ["Ge", 0.5129, 0.5399, 0.4388], ["Ge", 0.7207, 0.751, 0.4286], ["Ge", 0.1189, 0.3737, 0.3913], ["Ge", 0.3677, 0.1262, 0.3911], ["Ge", 0.1157, 0.8846, 0.3976], ["Ge", 0.3717, 0.627, 0.3911], ["Ge", 0.6256, 0.3857, 0.3981], ["Ge", 0.8705, 0.1287, 0.3996], ["Ge", 0.6162, 0.8781, 0.3833], ["Ge", 0.8659, 0.6256, 0.393], ["Ge", 0.9941, 0.2463, 0.3495], ["Ge", 0.2461, 0.9978, 0.3488], ["Ge", 0.9982, 0.7517, 0.351], ["Ge", 0.2468, 0.4976, 0.3486], ["Ge", 0.5007, 0.2541, 0.351], ["Ge", 0.7545, 0.0058, 0.3488], ["Ge", 0.4946, 0.7454, 0.3451], ["Ge", 0.747, 0.4992, 0.3486], ["Ge", 0.125, 0.125, 0.3046], ["Ge", 0.375, 0.375, 0.3046], ["Ge", 0.125, 0.625, 0.3046], ["Ge", 0.375, 0.875, 0.3046], ["Ge", 0.625, 0.125, 0.3046], ["Ge", 0.875, 0.375, 0.3046], ["Ge", 0.625, 0.625, 0.3046], ["Ge", 0.875, 0.875, 0.3046], ["Ge", 0.0, 0.0, 0.261], ["Ge", 0.25, 0.25, 0.261], ["Ge", 0.0, 0.5, 0.261], ["Ge", 0.25, 0.75, 0.261], ["Ge", 0.5, 0.0, 0.261], ["Ge", 0.75, 0.25, 0.261], ["Ge", 0.5, 0.5, 0.261], ["Ge", 0.75, 0.75, 0.261], ["Ge", 0.125, 0.375, 0.2175], ["Ge", 0.375, 0.125, 0.2175], ["Ge", 0.125, 0.875, 0.2175], ["Ge", 0.375, 0.625, 0.2175], ["Ge", 0.625, 0.375, 0.2175], ["Ge", 0.875, 0.125, 0.2175], ["Ge", 0.625, 0.875, 0.2175], ["Ge", 0.875, 0.625, 0.2175], ["Ge", 0.0, 0.25, 0.174], ["Ge", 0.25, 0.0, 0.174], ["Ge", 0.0, 0.75, 0.174], ["Ge", 0.25, 0.5, 0.174], ["Ge", 0.5, 0.25, 0.174], ["Ge", 0.75, 0.0, 0.174], ["Ge", 0.5, 0.75, 0.174], ["Ge", 0.75, 0.5, 0.174], ["Ge", 0.125, 0.125, 0.1305], ["Ge", 0.375, 0.375, 0.1305], ["Ge", 0.125, 0.625, 0.1305], ["Ge", 0.375, 0.875, 0.1305], ["Ge", 0.625, 0.125, 0.1305], ["Ge", 0.875, 0.375, 0.1305], ["Ge", 0.625, 0.625, 0.1305], ["Ge", 0.875, 0.875, 0.1305], ["Ge", 0.004, 0.997, 0.0878], ["Ge", 0.2551, 0.2498, 0.0849], ["Ge", 0.0027, 0.4966, 0.0861], ["Ge", 0.253, 0.7494, 0.0889], ["Ge", 0.5079, 0.9901, 0.0865], ["Ge", 0.7513, 0.2515, 0.0846], ["Ge", 0.5046, 0.494, 0.0853], ["Ge", 0.7545, 0.7395, 0.0848], ["Ge", 0.1265, 0.3759, 0.0406], ["Ge", 0.3865, 0.1182, 0.0442], ["Ge", 0.1464, 0.8864, 0.046], ["Ge", 0.3761, 0.6261, 0.0462], ["Ge", 0.6278, 0.3734, 0.0365], ["Ge", 0.8753, 0.1151, 0.044], ["Ge", 0.6266, 0.8583, 0.0404], ["Ge", 0.8815, 0.614, 0.0392], ["Ge", 0.0251, 0.216, 0.0045], ["Ge", 0.2704, 0.0025, 0.9969], ["Ge", 0.014, 0.764, 0.0086], ["Ge", 0.2701, 0.4966, 0.0004], ["Ge", 0.5386, 0.2006, 0.0001], ["Ge", 0.759, 0.9813, 0.0006], ["Ge", 0.4651, 0.7638, 0.9984], ["Ge", 0.7649, 0.4843, 0.9896], ["Mg", 0.3685, 0.3667, 0.5173], ["O", 0.8931, 0.6252, 0.617], ["Sn", 0.0634, 0.9192, 0.7851], ["Sn", 0.04, 0.9115, 0.6793], ["O", 0.4834, 0.2052, 0.9475], ["Mg", 0.6651, 0.2544, 0.8609], ["O", 0.0197, 0.4593, 0.714], ["O", 0.4777, 0.5087, 0.6657], ["Sn", 0.6567, 0.3828, 0.5291], ["Mg", 0.8763, 0.4418, 0.6132], ["O", 0.7335, 0.5639, 0.9441], ["Mg", 0.9807, 0.5965, 0.7493], ["Mg", 0.5024, 0.8353, 0.866], ["O", 0.715, 0.7563, 0.5352], ["Mg", 0.6666, 0.0562, 0.9201], ["O", 0.7626, 0.4059, 0.8707], ["O", 0.6514, 0.0535, 0.7492], ["O", 0.3004, 0.6971, 0.7867], ["O", 0.3879, 0.4552, 0.7861], ["O", 0.3135, 0.3184, 0.4648], ["Sn", 0.46, 0.6153, 0.7956], ["O", 0.5966, 0.2686, 0.7189], ["O", 0.6925, 0.5262, 0.4994], ["O", 0.6095, 0.3382, 0.8079], ["Sn", 0.1612, 0.615, 0.5161], ["O", 0.4525, 0.8048, 0.6427], ["Mg", 0.4966, 0.8853, 0.585], ["O", 0.2659, 0.4334, 0.7128], ["Sn", 0.7044, 0.2445, 0.6681], ["Mg", 0.759, 0.7406, 0.5916], ["O", 0.2358, 0.2985, 0.9137], ["O", 0.7609, 0.4129, 0.6602], ["O", 0.4654, 0.7684, 0.5408], ["O", 0.0313, 0.3593, 0.614], ["Sn", 0.7097, 0.2206, 0.7652], ["O", 0.7249, 0.8299, 0.7005], ["O", 0.5187, 0.2829, 0.5317], ["O", 0.4459, 0.6636, 0.8536], ["O", 0.643, 0.0932, 0.9826], ["O", 0.8947, 0.379, 0.4559], ["Sn", 0.3447, 0.6385, 0.9067], ["Mg", 0.6859, 0.7315, 0.7551], ["Sn", 0.8938, 0.3081, 0.9128], ["Mg", 0.3571, 0.8754, 0.5123], ["O", 0.0112, 0.2502, 0.867], ["O", 0.143, 0.8452, 0.6322], ["O", 0.7655, 0.9442, 0.9466], ["O", 0.234, 0.5624, 0.9505], ["Sn", 0.3705, 0.8415, 0.7518], ["Sn", 0.1546, 0.6762, 0.8201], ["O", 0.651, 0.7424, 0.8809], ["Mg", 0.0539, 0.9499, 0.5529], ["Mg", 0.5959, 0.6155, 0.916], ["Sn", 0.1308, 0.4187, 0.6688], ["O", 0.0438, 0.5731, 0.4749], ["Mg", 0.5889, 0.899, 0.6686], ["O", 0.8264, 0.1935, 0.7155], ["O", 0.6319, 0.5891, 0.7926], ["O", 0.4976, 0.7087, 0.7422], ["O", 0.5469, 0.5268, 0.5695], ["Sn", 0.774, 0.0181, 0.6064], ["O", 0.8302, 0.3578, 0.7752], ["O", 0.0998, 0.5241, 0.793], ["O", 0.1193, 0.2519, 0.7623], ["O", 0.2504, 0.7363, 0.4857], ["O", 0.236, 0.9546, 0.7727], ["O", 0.126, 0.8395, 0.8437], ["Mg", 0.423, 0.6675, 0.6802], ["Mg", 0.1302, 0.3881, 0.8766], ["Mg", 0.1215, 0.1868, 0.824], ["O", 0.2169, 0.9496, 0.5374], ["Sn", 0.7949, 0.7737, 0.8497], ["Sn", 0.2929, 0.0823, 0.5661], ["O", 0.0968, 0.0918, 0.59], ["O", 0.0014, 0.2218, 0.9505], ["O", 0.1892, 0.5918, 0.8736], ["O", 0.5921, 0.6809, 0.453], ["O", 0.0673, 0.2392, 0.6824], ["Mg", 0.1484, 0.1539, 0.9327], ["O", 0.8282, 0.1935, 0.6166], ["O", 0.1537, 0.128, 0.9944], ["O", 0.0134, 0.0583, 0.8139], ["O", 0.264, 0.0676, 0.8599], ["Mg", 0.3521, 0.0259, 0.8116], ["O", 0.4406, 0.9566, 0.7087], ["O", 0.4652, 0.8981, 0.8032], ["Mg", 0.7924, 0.0059, 0.7122], ["O", 0.9133, 0.8776, 0.9922], ["O", 0.8872, 0.8979, 0.5743], ["Sn", 0.7466, 0.47, 0.8119], ["O", 0.2365, 0.4815, 0.5407], ["O", 0.0641, 0.7464, 0.9567], ["Sn", 0.0028, 0.1792, 0.6291], ["Mg", 0.1948, 0.3677, 0.5824], ["Sn", 0.4082, 0.3468, 0.6736], ["O", 0.9205, 0.0145, 0.6525], ["O", 0.7246, 0.2522, 0.4922], ["O", 0.3641, 0.0138, 0.6175], ["O", 0.5839, 0.0354, 0.467], ["O", 0.5445, 0.0044, 0.8796], ["O", 0.279, 0.2474, 0.554], ["Sn", 0.4296, 0.3067, 0.8176], ["Sn", 0.8071, 0.6816, 0.6776], ["O", 0.7341, 0.1368, 0.8196], ["Mg", 0.4917, 0.1184, 0.7288], ["Mg", 0.8437, 0.5544, 0.8948], ["O", 0.4548, 0.5258, 0.489], ["Sn", 0.6161, 0.4777, 0.6234], ["O", 0.4457, 0.0152, 0.5424], ["Sn", 0.3131, 0.9068, 0.661], ["O", 0.9111, 0.7166, 0.898], ["Mg", 0.9599, 0.3009, 0.7323], ["O", 0.3608, 0.2062, 0.7038], ["O", 0.6642, 0.881, 0.6121], ["O", 0.99, 0.4648, 0.9069], ["Sn", 0.2087, 0.4048, 0.7698], ["Sn", 0.0607, 0.6917, 0.6181], ["O", 0.2812, 0.0332, 0.9395], ["Mg", 0.8821, 0.0943, 0.8522], ["O", 0.6779, 0.0655, 0.6607], ["O", 0.3819, 0.3953, 0.9863], ["O", 0.1836, 0.0073, 0.6883], ["O", 0.6761, 0.6449, 0.6385], ["O", 0.2439, 0.3248, 0.8266], ["O", 0.7414, 0.4071, 0.5812], ["O", 0.4757, 0.692, 0.949], ["O", 0.9622, 0.9817, 0.4983], ["O", 0.2671, 0.3479, 0.6368], ["O", 0.4326, 0.1581, 0.7875], ["O", 0.2864, 0.772, 0.7024], ["Mg", 0.6325, 0.9877, 0.8053], ["O", 0.0563, 0.9871, 0.9168], ["O", 0.3629, 0.8722, 0.9864], ["Sn", 0.3956, 0.3473, 0.9277], ["O", 0.9666, 0.9515, 0.7337], ["O", 0.8005, 0.8483, 0.4601], ["O", 0.1607, 0.5664, 0.6377], ["O", 0.8472, 0.6046, 0.8323], ["O", 0.4754, 0.2615, 0.874], ["O", 0.7788, 0.1773, 0.8987], ["O", 0.7281, 0.8416, 0.7993], ["O", 0.0806, 0.7132, 0.5579], ["O", 0.716, 0.0409, 0.5466], ["O", 0.0409, 0.7445, 0.778], ["Mg", 0.0758, 0.6069, 0.9239], ["Mg", 0.572, 0.1195, 0.5182], ["Sn", 0.5723, 0.6445, 0.5213], ["O", 0.4564, 0.4954, 0.9051], ["Sn", 0.2028, 0.928, 0.892], ["Sn", 0.7979, 0.9073, 0.5167], ["O", 0.5534, 0.3054, 0.6371], ["O", 0.8556, 0.9284, 0.8713], ["O", 0.1266, 0.1327, 0.4595], ["O", 0.8273, 0.3571, 0.9683], ["Mg", 0.1978, 0.1609, 0.7141], ["O", 0.8156, 0.6232, 0.7338], ["Mg", 0.4125, 0.098, 0.9009], ["O", 0.381, 0.887, 0.451], ["O", 0.9769, 0.7452, 0.6764], ["O", 0.3308, 0.8136, 0.895], ["Sn", 0.9232, 0.8726, 0.9284]]}, "definitions": "The barrier for holes is the channel's valence edge less the insulator's, and that for electrons is the insulator's conduction edge less the channel's. By our own rule, the glass's valence edge passes over one filled level for every 20 anions, which in oxides usually puts it 0.2 to 0.7 eV under the highest, and with nitrogen can put it further. Its conduction edge passes over up to as many empty levels that are spread over fewer than ten atoms.", "notes_on_the_results": {"why_null": "Most of this design's stacks have no gap, so charge can cross their interfaces and pin the line-up. The mean barriers are left null, as are those of each stack with no gap."}, "run_times": ["r²SCAN and HSE06 on the channel's crystal in our DFT code (8 atoms): 44 s on 16 vCPUs (Intel Xeon).", "melt, quench and vibrations of the glass with PET-MAD, 6 runs (120 atoms): 2,056 to 3,907 s each on 4 vCPUs (AMD EPYC).", "r²SCAN relaxation of the glass in our DFT code, 6 runs (120 atoms): 142 to 683 s each on 16 vCPUs (AMD EPYC, Intel Xeon).", "levels of the glass in our DFT code, once with HSE06 and twice with dielectric-dependent PBE0, 6 runs (120 atoms): 348 to 706 s each on 16 vCPUs (AMD EPYC, Intel Xeon).", "melt and quench of the insulator on the channel with PET-MAD, 10 runs (249 atoms): 599 to 1,864 s each on 16 vCPUs (AMD EPYC, Intel Xeon).", "r²SCAN relaxation of the stack in our DFT code, 10 runs (249 atoms): 312 to 778 s each on 16 vCPUs (AMD EPYC, Intel Xeon)."]}